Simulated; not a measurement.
{"formula": "YRh3Sn2", "space_group": "P6/mmm", "property": "orbital make-up of the electronic states", "method": {"name": "r²SCAN, with Löwdin's projections of the states", "program": "our DFT code", "known_error": "In our tests on 61 crystals, our DFT code and VASP agreed within 0.05 eV on a centre and 1 point on a share nine times in ten, but another choice of orbitals often changes a share by 10 to 60% of itself, and typically moves a centre by 0.1 eV, or by 0.3 for an early metal's d and 0.7 for a metal's p."}, "notes": ["Our DFT code projects the states on free atoms' orbitals, made orthogonal by Löwdin's method, and our own script averages over energy, so counts and shares are approximate.", "A shell's centre is the mean energy of the middle 80% of its filled states, over all its element's atoms, and its marks are the means around their 10% and 90% points. Its count includes its share of the bonds, so a formally empty shell has one too.", "Energies are from the Fermi level, and states are counted down to −12 eV, or −17 for Y 4d, Sn 5s and Sn 5p. A shell may have gaps between its marks, so its centre is a mean and needn't be a level. Weight in a distant band can pull a mark far out, and the centre too.", "Densities of states are of both spins, and are converged to about 5%, except beside narrow peaks and in dips. Those at the Fermi level are averaged over about 0.1 eV, so beside a steep edge they take in its tail.", "The rest of the states lies in shells that aren't named, such as most elements' outer s, or in no orbital, as between the atoms. Most metals' empty p shells aren't projected on, so their neighbours' counts and shares take in part of that weight.", "The d shell of Y is wide enough to take in part of the neighbours' states, so its weight in the filled states and at the Fermi level can be too high.", "These states are calculated without spin–orbit coupling, which would split Sn 5p."], "values": {"filled_shells": {"Y 4d": {"electrons_per_atom": 1.8, "centre_eV": -2.37, "lower_mark_eV": -6.6, "upper_mark_eV": -0.5}, "Rh 4d": {"electrons_per_atom": 8.5, "centre_eV": -2.39, "lower_mark_eV": -4.4, "upper_mark_eV": -0.9}, "Sn 5s": {"electrons_per_atom": 1.3, "centre_eV": -8.34, "lower_mark_eV": -9.9, "upper_mark_eV": -3.8}, "Sn 5p": {"electrons_per_atom": 2.7, "centre_eV": -3.73, "lower_mark_eV": -6.2, "upper_mark_eV": -0.9}}, "states_at_the_fermi_level_per_eV_per_atom": 0.38, "mean_states_per_eV_per_atom_in_ranges_from_the_fermi_level": {"−1.5 to 0 eV": 1.02, "−0.3 to 0 eV": 0.53, "0 to 0.3 eV": 0.26, "0 to 1.5 eV": 0.61}, "shares_at_the_fermi_level_percent": {"Rh 4d": 45, "Sn 5p": 22, "Y 4d": 20, "Sn 5s": 3, "the rest": 9}, "states_at_the_fermi_level_per_eV_per_atom_of_its_element": {"Y 4d": 0.46, "Rh 4d": 0.34, "Sn 5s": 0.036, "Sn 5p": 0.25}}, "structure": {"cell": {"a": 5.733, "c": 4.075}, "sites": [["Y", "1a", 0, 0, 0], ["Rh", "3g", 0.5, 0, 0.5], ["Sn", "2c", "1/3", "2/3", 0]], "relaxed_in": "r²SCAN", "starting_structure": "a calculated one from the Alexandria database"}, "ground_state": {"method": "r²SCAN", "program": "our DFT code", "energy_above_hull_meV_per_atom": 89, "magnetic_order": "none"}, "notes_on_the_results": {"notes": ["Within 1.5 eV of the Fermi level the density of states, per eV and atom and averaged over about 0.1 eV, is highest (2.12) at −1.40 eV. It stays above half of that from −2.12 to −1.02 eV, which reaches beyond those 1.5 eV. Within 1.5 eV of the Fermi level it is lowest (0.25) at +0.20 eV."]}, "run_times": {"this_property": ["Our DFT code, r²SCAN single point with density of states (6 atoms, 441 k-points, 2,704-point k-mesh for the density of states): 40 s on 4 vCPUs (Intel Xeon)."]}}